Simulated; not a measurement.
{"formula": "NbRhZn2", "space_group": "F-43m", "property": "Bader charges", "method": {"name": "r²SCAN, with Bader's analysis of the density", "program": "our DFT code", "known_error": "In our tests on over 100 crystals, our DFT code's and VASP's mean charges of an element differed by 0.01 e in the median, and by about 0.3 e at most, in perchlorates, where our DFT code's match a calculation with all the electrons."}, "notes": ["Sites are numbered by element in the order of the structure's list, and are given only where an element's atoms differ by 0.05 e or more.", "A Bader charge is not an oxidation state: in a salt it's usually smaller, and in an alloy it also counts how the atoms share the space.", "Our own script averages the atoms' charges, and gives any maximum of the density on a bond between two like atoms of a non-metal or metalloid to those atoms.", "Electrons between the atoms, as in an electride, count as an atom's unless the density has a maximum there."], "caution": "The crystal's structure or ground state is in some doubt; see the notes after the results.", "values": {"mean_charges_e": {"Nb": 1.11, "Rh": -1.18, "Zn": 0.03}, "charges_of_unlike_sites_e": {"Zn1": 0.13, "Zn2": -0.06}, "mean_basin_volumes_Å3": {"Nb": 14.0, "Rh": 18.9, "Zn": 12.8}}, "structure": {"cell": {"a": 6.167}, "sites": [["Nb", "4a", 0, 0, 0], ["Rh", "4c", 0.25, 0.25, 0.25], ["Zn", "4b", 0.5, 0.5, 0.5], ["Zn", "4d", 0.75, 0.75, 0.75]], "relaxed_in": "r²SCAN", "starting_structure": "a calculated one from the Open Quantum Materials Database"}, "ground_state": {"method": "r²SCAN", "program": "our DFT code", "energy_above_hull_meV_per_atom": 85, "magnetic_order": "none"}, "notes_on_the_results": {"notes": ["The remaining notes are on the crystal's structure and ground state.", "The ground state's bands, in r²SCAN, touch or overlap only slightly, and that functional can close a real gap."]}, "run_times": {"this_property": ["Our DFT code, r²SCAN single point with Bader charges (4 atoms, 15×15×15 k-mesh): 24 s on 4 vCPUs (Intel Xeon)."]}}